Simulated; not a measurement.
{"formula": "CrTa3Se8", "space_group": "P-6m2", "property": "magnetic moments under pressure", "method": {"name": "r²SCAN+rVV10, from cells of slightly less and more volume with the shape and atoms relaxed, at 0 K", "program": "dft", "known_error": "In our tests of r²SCAN on three strongly magnetic metals, the net moment's fall with pressure was within 12% of the measured one in two of them, but three times too small in YFe₂, and in 29 crystals whose d ln m/d ln V was 1 or more, another meta-GGA found no magnetic order in half, and typically differed by a factor of two in the rest."}, "notes": ["Its molecules, chains or layers are only weakly bound to one another, so the modulus, and any slope per GPa, is rough.", "The values leave out spin–orbit coupling.", "The remaining notes are on the crystal's structure and ground state.", "Without a U, r²SCAN+rVV10 can turn an insulating sulfide or selenide with moments into a metal, as r²SCAN did GaV₄S₈ in our tests, though most such metals had no gap in HSE06 either.", "r²SCAN+rVV10 can give a metal moments that are too large, or that the real one lacks, and can choose the wrong order."], "caution": "Some of these results are doubtful; see the notes after them.", "structure": {"cell": {"a": 3.433, "c": 25.543}, "sites": [["Cr", "1a", 0, 0, 0], ["Ta", "1d", "1/3", "2/3", 0.5], ["Ta", "2g", 0, 0, 0.245], ["Se", "2g", 0, 0, 0.4345], ["Se", "2h", "1/3", "2/3", 0.0597], ["Se", "2i", "2/3", "1/3", 0.1799], ["Se", "2i", "2/3", "1/3", 0.3108]], "relaxed_in": "r²SCAN+rVV10", "starting_structure": "a calculated one, made by putting other elements into a structure from the Materials Project or the Crystallography Open Database and relaxing it with the learned potential PET-OMat"}, "values": {"log_moment_slope_with_log_volume": 0.64, "hydrostatic_bulk_modulus_GPa": 34.5}, "ground_state": {"method": "r²SCAN+rVV10", "program": "dft", "energy_above_hull_meV_per_atom": 62, "magnetic_order": "ferrimagnetic", "kind_of_order_is_decided_in_this_method": false}, "notes_on_the_results": {"notes": ["With 2% less and more volume (steps of 0.02 in ln V), and the shape and atoms relaxed, in the same magnetic order, the pressure changes by +0.75 and −0.63 GPa, which is a bulk modulus of 34.5 GPa. Each 1% of volume changes a by 0.12% and c by 0.76%.", "The integral of the spin density's size, which is 0.39 μB per atom, changes by −1.38% when squeezed and by +1.17% when stretched, so d ln m/d ln V is 0.64. The net moment changes by −0.010 and +0.006 μB per formula unit.", "Its elastic constants didn't settle whether the structure is mechanically stable, and these results are for it with its symmetry kept.", "The remaining notes are on the crystal's structure and ground state.", "The magnetic order is undecided, since the lowest states are too close to rank with confidence.", "In its magnetic order, a distortion shifts atoms by up to 0.01 Å, which is averaged out in the structure that is given."]}, "run_times": {"this_property": ["r²SCAN+rVV10 relaxation in a fixed cell, 6 runs (24 atoms, 240 k-points, spin-polarised): from 2.2 min (3 steps) to 5.9 min (5 steps) on 16 vCPUs, summing to 26 min."]}}